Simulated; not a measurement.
{"formula": "NaUICl4", "space_group": "C2/m", "property": "electric field gradients and quadrupole couplings", "method": {"name": "r²SCAN+U (U = 1 eV on uranium)", "program": "dft", "known_error": "In our tests on 74 crystals, none a known magnet or with a U, 83 quadrupole couplings lay typically 10% from the measured ones, but small ones can be far off, and in four salts with nearly degenerate d orbitals Fe's Mössbauer splittings were mostly 1.6 to 3 times too large."}, "notes": ["The gradients are for atoms at rest. Vzz is the tensor's principal value of largest size. A coupling is the size of eQVzz/h, for the isotope's tabulated quadrupole moment Q (Stone, IAEA, INDC(NDS)-0833, 2021). A site's number counts its element's sites in the structure's order.", "Spin–orbit coupling is left out, which can move the gradients at and beside U and I. In our tests it moved some heavy elements' by next to nothing, and Bi's in Bi₂Se₃ by over half.", "The gradients are those of the magnetic state, whose order, uneven filling of the orbitals or slight distortion can give a site a gradient or an asymmetry that the structure's symmetry forbids. Where it makes a site's atoms differ, the largest is given. An NQR line leaves out the hyperfine field of that order, which would split it.", "The remaining notes are on the crystal's structure and ground state.", "The ground state's moments on uranium are the spins alone, without the orbital moments that spin–orbit coupling brings. The real moments on uranium, and their order, may be quite different, or they may vanish.", "In our tests on UO₂, CeO₂ and CeF₃, the gap in r²SCAN+U was about 1 to 3 eV too narrow (against the measured gaps in Chen and Kaltsoyannis, J. Phys. Chem. C 126, 11426, 2022; Lukens et al., Chemical Science, 2023; and Itoh et al., Journal of Luminescence, 2009).", "With spin–orbit coupling a gap in r²SCAN+U is usually too narrow, so it needn't be nearer the real one than the gap without.", "r²SCAN+U can choose the wrong magnetic order, or give one to a crystal that really has none."], "caution": "Some of these results are doubtful; see the notes after them.", "structure": {"cell": {"a": 12.271, "b": 8.935, "c": 10.554, "beta": 112.84}, "sites": [["Na", "4i", 0.113, 0, 0.3914], ["U", "4i", 0.3626, 0, 0.779], ["I", "4i", 0.3593, 0, 0.0722], ["Cl", "4i", 0.128, 0, 0.6639], ["Cl", "4i", 0.3606, 0, 0.5343], ["Cl", "8j", 0.1272, 0.2117, 0.2111]], "relaxed_in": "r²SCAN+U (U = 1 eV on uranium)", "starting_structure": "a calculated one from the Alexandria database"}, "values": {"sites": {"Na": {"Vzz_1e21_V_per_m2": 0.51, "asymmetry": 0.58, "isotope": "23Na", "quadrupole_coupling_size_MHz": 1.28, "highest_NQR_line_MHz": 0.673}, "U": {"Vzz_1e21_V_per_m2": null}, "I": {"Vzz_1e21_V_per_m2": -22.3, "asymmetry": 0.19, "isotope": "127I", "quadrupole_coupling_size_MHz": 371, "highest_NQR_line_MHz": 111}, "Cl1": {"Vzz_1e21_V_per_m2": 5.18, "asymmetry": 0.56, "Vzz_axis": "along its bonds to Na and U", "isotope": "35Cl", "quadrupole_coupling_size_MHz": 10.2, "highest_NQR_line_MHz": 5.38}, "Cl2": {"Vzz_1e21_V_per_m2": 3.18, "asymmetry": 0.99, "isotope": "35Cl", "quadrupole_coupling_size_MHz": 6.28, "highest_NQR_line_MHz": 3.62}, "Cl3": {"Vzz_1e21_V_per_m2": 4.22, "asymmetry": 0.16, "Vzz_axis": "towards a neighbouring U", "isotope": "35Cl", "quadrupole_coupling_size_MHz": 8.34, "highest_NQR_line_MHz": 4.19}}}, "ground_state": {"method": "r²SCAN+U", "program": "dft", "energy_above_hull_meV_per_atom": 41, "magnetic_order": "ferromagnetic", "kind_of_order_is_decided_in_this_method": false}, "notes_on_the_results": {"notes": ["In 10²¹ V/m², Vzz comes out as −17.1 (asymmetry 0.74) at U. That isn't given as a value, since the f shell may be partly filled, and this calculation can't be relied on for which of its orbitals are filled.", "By Löwdin's projections, Cl1's p orbital along the axis of Vzz holds 1.76 electrons, and the two across it 1.88 each on average; Cl2's p orbital along the axis of Vzz holds 1.73 electrons, and the two across it 1.83 each on average; Cl3's p orbital along the axis of Vzz holds 1.73 electrons, and the two across it 1.84 each on average. These counts move charge from anions to cations, so they compare only between sites with like neighbours, and to about 0.03 electron. In our tests an imbalance of under 0.2 electron followed the gradient poorly.", "Where the asymmetry is near 1, Vzz's sign and axis say little.", "The remaining notes are on the crystal's structure and ground state.", "The magnetic order is undecided, since the lowest states are too close to rank with confidence.", "The electrons with a U may settle in several states, and this is the lowest that a search found in this cell."]}, "run_times": {"this_property": ["r²SCAN+U single point with electric field gradients (14 atoms, 96 k-points, spin-polarised): 86 s on 16 vCPUs (Intel Xeon).", "r²SCAN+U single point (14 atoms, 96 k-points, spin-polarised): 2.0 min on 16 vCPUs (Intel Xeon).", "Together these used 55 vCPU-minutes."]}}